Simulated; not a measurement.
{"case": "O as an interstitial at the interface of CoSi₂(001) on Si(001), sevenfold", "method": "The results below are calculated by density functional theory, and not measured. Each follows the name of its functional. The learned potential PET-MAD relaxed 203 starting structures. From its lowest, the roomiest holes and displacements of the best, r²SCAN in our DFT code (PAW, 500 eV, Gaussian smearing of 0.1 eV) relaxed 35 to 0.02 eV/Å on a shifted 3×3 k-mesh, and gave the listed sites' values on 6×6. The slab has a dipole correction. Its two ends are held, at the distance that PET-MAD's relaxation or else the clean cell gave, unless r²SCAN's stress across it was over 0.3 GPa and so reset that. HSE06, also in our DFT code, ran on the whole cell at r²SCAN's structures. Its value is its difference from r²SCAN on 4×4, added to r²SCAN's. Taking that on 3×3 instead moves the energies and shifts that are given by up to 0.02 eV. For 4 of HSE06's sites our DFT code warned that a state with a gap or unpaired electrons might lie lower, which wasn't pursued. Band edges are the bulk crystal's in the same functional, placed in the cell by the potential at its atoms. For the lower density, only each region's lowest site, and any undistorted rival of a distorted one, were relaxed again by r²SCAN in a wider cell, with spin where they had it and values on 3×3. The meshes leave a change of under about 0.03 eV between the densities unresolved. A site has spin only where a moment is given. Nothing has spin–orbit coupling.", "check_against_measurements": "This method failed its check against measurements: r²SCAN missed 14 segregation and partition energies at silicides and germanides by 0.46 eV (root mean square), against 0.28 eV for guessing zero, though nearly all of those rest on one study each and about half weren't at equilibrium. Its shifts at the lowest site missed 22 measured changes in the effective barrier, mostly at unknown densities of dopant, by 0.26 eV, against 0.29 eV for guessing no change, and had the right sign for only 11 of the 15 that were 0.1 eV or more. No measurement tested the segregation energy from the semiconductor's interior, which site is lowest, the barriers themselves, or any value in HSE06 or at the lower density.", "numerical_checks": "In 24 cases at contacts, r²SCAN single points in VASP came within 0.08 eV of our DFT code's for one segregation energy each and any shift, and a finer k-mesh moved those by up to 0.04 eV. A longer search found no lower site for that energy but for a form of Se in Si that only a dense sheet can take. A slab thinner by a fifth moved four dopants' energies at one contact by up to 0.07 eV from the semiconductor's interior and 0.13 eV from the metal's.", "limits": "This is one ordered interface at 0 K, with one dopant atom in each cell. It has no steps, dislocations, vacancies, clusters or second phases, which can dominate a real sample, and nothing tests whether so much of the dopant would dissolve.", "interface": "Calculated figures here are r²SCAN's, unless another method is named. CoSi₂ (fluorite type, space group Fm-3m, with a = 5.32 Å before straining) is laid with its (001) face on Si(001), and its [1 0 0] direction along the semiconductor's [1 0 0]. The semiconductor has r²SCAN's own lattice, and the contact is strained to fit it, by +2.4% both along that direction and across it. That leaves it under a mean tension of 3.8 GPa, which a relaxed film lacks. That stress lowers a dopant's energy inside the contact by about 0.12 eV for each 5 Å³ that it adds, and does the opposite for one that shrinks the crystal. The Si ends in a plane of 4 Si, with 2 bonds between those atoms. The next plane has 4 Co, and the one over it 8 Si. The bonds from the semiconductor to the contact, up to 1.2 times the sum of the covalent radii, are 12 Si–Co of 2.31 to 2.33 Å and 4 Si–Si of 2.48 Å. Each Co atom at the interface has seven Si neighbours. The slab has 30 Å of the semiconductor under 14 Å of the contact. The contact's far face is held on the strained crystal's sites, and is bare. Hydrogen closes every bond of the semiconductor's far face. The learned potential PET-MAD searched over where each crystal ends and how the two lie, with single atoms of Co and Si added or removed, and r²SCAN relaxed 10 of its lowest structures. This one was picked for its whole plane of sevenfold Co, and lay about 0.1 J/m² over the lowest. Short anneals with that potential then found no lower arrangement of the same atoms. The search may have missed a lower structure, and kept only abrupt ones, so any mixing or further reaction of the two crystals is left out. The structure wasn't compared with a measured one.", "definitions": "The segregation energy is that of the cell with O on the lowest site found at the interface, less that with it on the lowest found in one side's interior, both as an interstitial. It is negative where the dopant prefers the interface, which reaches from about 3.8 Å under the boundary to 3.8 Å over it. The boundary is the height at which Si, below, meets CoSi₂. The energies in sites count from that lowest site at the interface. Every cell is neutral and has one dopant, so in an interior too the dopants form a sheet. Its carriers can pass to the other side, 1 to 2 nm away, so that reference isn't a bulk crystal's at a set Fermi level. The shift is the doped cell's barrier for electrons less the clean cell's, from the electrostatic potential at the deep atoms of each side, so that it includes any band bending in the first 1 to 2 nm. The barrier for holes changes by as much the other way. A barrier lies between the Fermi level and a band edge of bulk Si, and is negative where the Fermi level is in that band. O was also tried in place of Co or Si, with DFT only where the potential put that near the lowest. Sites that replace different atoms are compared at the chemical potentials that the crystals Si and CoSi₂ set.", "warnings": ["In r²SCAN the fit leaves CoSi₂ under a mean tension of 3.8 GPa, which can move a misfitting dopant's energy there by tenths of an eV from a relaxed film's.", "Some of these results are doubtful; see the notes after them."], "dopant_density_in_1e14_per_cm2": 1.69, "segregation_energy_eV": {"from the interior of Si": {"r2SCAN": -0.37, "HSE06": -0.36}, "from the interior of CoSi₂": {"r2SCAN": -1.66, "HSE06": -1.51}}, "electron_barrier_shift_eV": {"r2SCAN": 0.03, "HSE06": 0.04}, "lowest_site_at_the_interface": {"relaxed_in": "r2SCAN", "place": "the interface", "sort": "as an interstitial", "height_over_the_boundary_A": -0.8, "neighbours": "2 Si at 1.63 Å"}, "partition_energy_eV": {"inside CoSi₂ less inside Si": {"r2SCAN": 1.28, "HSE06": 1.15}}, "barriers_eV": {"r2SCAN": {"clean": {"for electrons": 0.49, "for holes": 0.28}, "doped": {"for electrons": 0.52, "for holes": 0.25}}, "HSE06": {"clean": {"for electrons": 0.68, "for holes": 0.47}, "doped": {"for electrons": 0.72, "for holes": 0.43}}}, "at_a_lower_density_in_r2SCAN": {"dopant_density_in_1e14_per_cm2": 0.84, "segregation_energy_eV": {"from the interior of Si": -0.24, "from the interior of CoSi₂": -1.47}, "electron_barrier_shift_eV": 0.01, "neighbours_at_the_interface": "2 Si at 1.63 Å"}, "over_all_sorts_of_site_in_r2SCAN": {"lowest_sort": {"at the interface": "in place of Co", "inside Si": "as an interstitial", "inside CoSi₂": "as an interstitial"}, "segregation_energy_eV": {"from the interior of Si": -0.49, "from the interior of CoSi₂": -1.77}, "electron_barrier_shift_eV": -0.02}, "sites": [{"relaxed_in": "r2SCAN", "place": "the interior of Si", "sort": "as an interstitial", "height_over_the_boundary_A": -15.7, "neighbours": "2 Si at 1.62 to 1.63 Å", "counts_as_the_interface": false, "energy_eV": {"r2SCAN": 0.38}}, {"relaxed_in": "r2SCAN", "place": "the interior of Si", "sort": "as an interstitial", "height_over_the_boundary_A": -14.3, "neighbours": "2 Si at 1.62 to 1.63 Å", "counts_as_the_interface": false, "energy_eV": {"r2SCAN": 0.37, "HSE06": 0.36}}, {"relaxed_in": "r2SCAN", "place": "the interface", "sort": "as an interstitial", "height_over_the_boundary_A": -4.3, "neighbours": "2 Si at 1.62 to 1.63 Å", "counts_as_the_interface": true, "energy_eV": {"r2SCAN": 0.41}, "electron_barrier_shift_eV": {"r2SCAN": 0.07}}, {"relaxed_in": "r2SCAN", "place": "the interface", "sort": "as an interstitial", "height_over_the_boundary_A": -4.2, "neighbours": "2 Si at 1.62 Å", "counts_as_the_interface": true, "energy_eV": {"r2SCAN": 0.34}, "electron_barrier_shift_eV": {"r2SCAN": 0.05}}, {"relaxed_in": "r2SCAN", "place": "the interface", "sort": "as an interstitial", "height_over_the_boundary_A": -2.1, "neighbours": "2 Si at 1.60 to 1.63 Å", "counts_as_the_interface": true, "energy_eV": {"r2SCAN": 0.37}, "electron_barrier_shift_eV": {"r2SCAN": -0.04}}, {"relaxed_in": "r2SCAN", "place": "the interface", "sort": "as an interstitial", "height_over_the_boundary_A": -0.8, "neighbours": "2 Si at 1.63 Å", "counts_as_the_interface": true, "energy_eV": {"r2SCAN": 0.0, "HSE06": 0.0}, "electron_barrier_shift_eV": {"r2SCAN": 0.03, "HSE06": 0.04}}, {"relaxed_in": "r2SCAN", "place": "the first atomic layer of CoSi₂", "sort": "in place of Co", "height_over_the_boundary_A": 1.0, "neighbours": "3 Si at 1.78 to 1.84 Å", "replaces_atom": 101, "moved_off_that_site_A": 1.1, "counts_as_the_interface": true, "energy_eV": {"r2SCAN": -0.11, "HSE06": -0.38}, "electron_barrier_shift_eV": {"r2SCAN": -0.02, "HSE06": -0.02}}, {"relaxed_in": "r2SCAN", "place": "the interior of CoSi₂", "sort": "as an interstitial", "height_over_the_boundary_A": 7.0, "neighbours": "2 Si at 1.67 Å and 2 Co at 1.99 to 2.00 Å", "counts_as_the_interface": false, "energy_eV": {"r2SCAN": 1.71}}, {"relaxed_in": "r2SCAN", "place": "the interior of CoSi₂", "sort": "in place of Co", "height_over_the_boundary_A": 8.3, "neighbours": "2 Si at 1.70 to 1.72 Å", "replaces_atom": 134, "moved_off_that_site_A": 1.0, "counts_as_the_interface": false, "energy_eV": {"r2SCAN": 1.67}}, {"relaxed_in": "r2SCAN", "place": "the interior of CoSi₂", "sort": "as an interstitial", "height_over_the_boundary_A": 9.6, "neighbours": "2 Si at 1.67 Å and 2 Co at 2.00 Å", "counts_as_the_interface": false, "energy_eV": {"r2SCAN": 1.66, "HSE06": 1.51}}], "change_in_an_electrons_potential_energy": {"about": "In r²SCAN, with the dopant on that lowest site: the median over the other atoms in slices of 4 Å, against the deep atoms of Si.", "height_over_the_boundary_A": [-30, -26, -22, -18, -14, -10, -6, -2, 2, 6, 10, 14], "eV": [0.0, 0.0, 0.0, 0.0, 0.0, 0.0, 0.0, 0.01, -0.08, -0.03, -0.02, -0.03]}, "structures": {"about": "Cartesian positions in Å, both relaxed in r²SCAN. The doped one has the lowest site at the interface, and began from PET-MAD's relaxed structure. Atoms count from 1.", "cell": [[7.6993, 0.0, 0.0], [0.0, 7.6993, 0.0], [0.0, 0.0, 59.48]], "boundary_z": 38.18, "held_atoms": [1, 2, 9, 10, 17, 18, 25, 26, 33, 34, 35, 36, 37, 38, 39, 40, 146, 147, 148, 154, 155, 156, 162, 163, 164, 170, 171, 172], "clean": ["Si 1.599 5.771 7.873", "Si 1.946 7.696 9.159", "Si 3.868 3.846 10.517", "Si 3.832 5.771 11.877", "Si 5.757 1.921 13.237", "Si 5.760 3.846 14.598", "Si 7.685 7.695 15.959", "Si 7.686 1.921 17.321", "Si 1.598 1.921 7.873", "Si 1.947 3.846 9.159", "Si 3.867 7.696 10.517", "Si 3.832 1.921 11.877", "Si 5.757 5.771 13.238", "Si 5.760 7.696 14.598", "Si 7.686 3.845 15.959", "Si 7.686 5.770 17.320", "Si 5.449 5.771 7.873", "Si 5.796 7.695 9.159", "Si 0.018 3.846 10.518", "Si 7.681 5.771 11.877", "Si 1.907 1.921 13.237", "Si 1.911 3.846 14.598", "Si 3.836 7.695 15.959", "Si 3.837 1.921 17.321", "Si 5.449 1.921 7.873", "Si 5.797 3.846 9.158", "Si 0.018 7.695 10.518", "Si 7.681 1.921 11.877", "Si 1.907 5.771 13.238", "Si 1.911 7.696 14.598", "Si 3.836 3.845 15.959", "Si 3.837 5.770 17.320", "H 0.125 5.770 7.671", "H 2.165 5.771 6.500", "H 2.165 1.922 6.500", "H 0.125 1.922 7.671", "H 3.975 5.770 7.671", "H 6.015 5.771 6.500", "H 3.975 1.921 7.671", "H 6.015 1.921 6.500", "Si 1.912 5.770 18.681", "Si 1.913 7.694 20.043", "Si 3.838 3.846 21.404", "Si 3.840 5.770 22.767", "Si 5.765 1.920 24.123", "Si 5.766 3.842 25.487", "Si 7.691 7.698 26.848", "Si 7.692 1.920 28.217", "Si 1.918 5.770 29.559", "Si 1.920 7.683 30.931", "Si 3.845 3.857 32.292", "Si 1.912 1.920 18.682", "Si 1.913 3.846 20.042", "Si 3.838 7.694 21.404", "Si 3.840 1.920 22.763", "Si 5.765 5.770 24.129", "Si 5.766 7.697 25.487", "Si 7.691 3.841 26.848", "Si 7.692 5.770 28.201", "Si 1.918 1.920 29.581", "Si 1.920 3.857 30.931", "Si 3.845 7.683 32.292", "Si 5.762 5.770 18.681", "Si 5.763 7.694 20.043", "Si 7.688 3.846 21.404", "Si 7.689 5.770 22.767", "Si 1.915 1.920 24.123", "Si 1.916 3.842 25.487", "Si 3.841 7.699 26.848", "Si 3.843 1.920 28.217", "Si 5.768 5.770 29.559", "Si 5.769 7.682 30.931", "Si 7.694 3.857 32.292", "Si 5.762 1.921 18.682", "Si 5.763 3.846 20.043", "Si 7.688 7.694 21.404", "Si 7.689 1.920 22.763", "Si 1.915 5.770 24.128", "Si 1.916 7.697 25.487", "Si 3.842 3.841 26.848", "Si 3.843 5.770 28.201", "Si 5.768 1.920 29.581", "Si 5.769 3.857 30.931", "Si 7.694 7.683 32.292", "Si 3.846 5.770 33.680", "Si 5.771 1.920 34.978", "Si 5.773 3.821 36.381", "Si 7.698 0.709 37.637", "Si 3.846 1.920 33.625", "Si 5.771 5.770 35.058", "Si 5.773 0.019 36.381", "Si 7.698 3.131 37.637", "Si 7.696 5.770 33.680", "Si 1.921 1.920 34.978", "Si 1.923 3.821 36.381", "Si 3.848 0.709 37.637", "Si 7.696 1.920 33.625", "Si 1.921 5.770 35.058", "Si 1.923 0.019 36.381", "Si 3.848 3.131 37.637", "Co 5.773 3.785 38.724", "Si 7.698 3.821 40.020", "Si 5.776 5.769 39.961", "Co 3.849 1.920 41.366", "Si 5.774 1.919 42.620", "Si 3.850 3.871 42.597", "Co 1.926 7.679 43.889", "Co 5.773 0.054 38.724", "Si 7.698 0.018 40.020", "Si 5.774 1.920 40.096", "Co 3.851 5.769 41.255", "Si 5.775 5.769 42.556", "Si 3.850 7.667 42.597", "Co 1.926 3.858 43.888", "Co 1.924 3.786 38.724", "Si 3.849 3.821 40.020", "Si 1.926 5.769 39.961", "Co 7.699 1.919 41.366", "Si 1.925 1.919 42.620", "Si 7.700 3.871 42.597", "Co 5.775 7.679 43.889", "Co 1.924 0.054 38.724", "Si 3.849 0.018 40.020", "Si 1.925 1.920 40.096", "Co 7.700 5.769 41.256", "Si 1.926 5.769 42.556", "Si 7.700 7.667 42.597", "Co 5.775 3.858 43.888", "Si 3.850 -0.003 45.192", "Si 1.925 1.919 45.200", "Co 7.700 5.769 46.493", "Si 3.850 3.841 45.192", "Si 1.925 5.769 45.202", "Co 7.700 1.919 46.500", "Si 7.700 -0.003 45.192", "Si 5.775 1.919 45.200", "Co 3.850 5.769 46.493", "Si 7.700 3.841 45.192", "Si 5.775 5.769 45.202", "Co 3.850 1.919 46.500", "Si 1.925 5.768 47.794", "Si 7.699 7.688 47.800", "Co 5.775 3.844 49.102", "Si 7.699 3.842 50.396", "Si 5.774 5.768 50.394", "Co 3.849 1.918 51.686", "Si 5.774 1.919 52.980", "Si 3.849 3.843 52.980", "Si 1.925 1.919 47.794", "Si 7.699 3.849 47.800", "Co 5.775 7.693 49.102", "Si 7.699 7.694 50.396", "Si 5.774 1.919 50.393", "Co 3.849 5.768 51.686", "Si 5.774 5.768 52.980", "Si 3.849 7.693 52.980", "Si 5.775 5.768 47.794", "Si 3.850 7.688 47.800", "Co 1.925 3.844 49.102", "Si 3.850 3.842 50.396", "Si 1.924 5.768 50.394", "Co 0.000 1.918 51.686", "Si 1.924 1.919 52.980", "Si 0.000 3.843 52.980", "Si 5.775 1.919 47.795", "Si 3.850 3.849 47.800", "Co 1.925 7.693 49.102", "Si 3.850 7.694 50.396", "Si 1.924 1.919 50.393", "Co 0.000 5.768 51.686", "Si 1.924 5.768 52.980", "Si 0.000 7.693 52.980"], "doped": ["Si 1.599 5.771 7.788", "Si 1.946 7.696 9.074", "Si 3.868 3.846 10.435", "Si 3.831 5.771 11.797", "Si 5.757 1.921 13.160", "Si 5.759 3.846 14.522", "Si 7.685 7.695 15.885", "Si 7.685 1.921 17.248", "Si 1.598 1.921 7.789", "Si 1.947 3.846 9.074", "Si 3.867 7.696 10.435", "Si 3.832 1.921 11.797", "Si 5.756 5.771 13.160", "Si 5.760 7.695 14.523", "Si 7.685 3.846 15.885", "Si 7.685 5.770 17.248", "Si 5.449 5.771 7.788", "Si 5.796 7.695 9.074", "Si 0.018 3.846 10.436", "Si 7.681 5.771 11.797", "Si 1.907 1.921 13.160", "Si 1.910 3.846 14.523", "Si 3.835 7.695 15.886", "Si 3.836 1.921 17.249", "Si 5.449 1.921 7.788", "Si 5.797 3.846 9.074", "Si 0.017 7.695 10.436", "Si 7.681 1.921 11.797", "Si 1.907 5.770 13.160", "Si 1.910 7.695 14.522", "Si 3.835 3.845 15.886", "Si 3.836 5.770 17.249", "H 0.125 5.770 7.586", "H 2.165 5.771 6.415", "H 2.165 1.922 6.416", "H 0.125 1.922 7.586", "H 3.975 5.770 7.586", "H 6.015 5.771 6.415", "H 3.975 1.921 7.586", "H 6.015 1.921 6.415", "Si 1.911 5.770 18.612", "Si 1.911 7.695 19.975", "Si 3.837 3.845 21.337", "Si 3.838 5.770 22.699", "Si 5.762 1.920 24.065", "Si 5.761 3.846 25.428", "Si 7.688 7.693 26.786", "Si 7.689 1.920 28.143", "Si 1.912 5.770 29.519", "Si 1.905 7.696 30.880", "Si 3.840 3.822 32.221", "Si 1.911 1.921 18.612", "Si 1.911 3.845 19.975", "Si 3.837 7.695 21.337", "Si 3.837 1.920 22.701", "Si 5.760 5.770 24.064", "Si 5.761 7.694 25.428", "Si 7.688 3.847 26.787", "Si 7.689 5.770 28.152", "Si 1.904 1.920 29.515", "Si 1.905 3.843 30.880", "Si 3.841 7.717 32.221", "Si 5.761 5.770 18.612", "Si 5.762 7.695 19.975", "Si 7.686 3.845 21.339", "Si 7.687 5.770 22.703", "Si 1.914 1.920 24.065", "Si 1.916 3.846 25.428", "Si 3.839 7.696 26.796", "Si 3.839 1.920 28.162", "Si 5.768 5.770 29.519", "Si 5.776 7.697 30.880", "Si 7.690 3.846 32.264", "Si 5.761 1.920 18.612", "Si 5.762 3.845 19.975", "Si 7.686 7.695 21.339", "Si 7.687 1.920 22.703", "Si 1.915 5.770 24.064", "Si 1.916 7.694 25.428", "Si 3.839 3.844 26.796", "Si 3.839 5.770 28.159", "Si 5.775 1.920 29.515", "Si 5.776 3.843 30.880", "Si 7.690 7.692 32.264", "Si 3.841 5.769 33.532", "Si 5.768 1.919 34.993", "Si 5.687 3.888 36.329", "Si 7.692 0.310 37.613", "Si 3.841 1.920 33.618", "Si 5.707 5.769 34.952", "Si 5.686 -0.050 36.328", "Si 7.693 3.527 37.613", "Si 7.691 5.769 33.643", "Si 1.915 1.919 34.992", "Si 1.999 3.887 36.329", "Si 3.843 0.712 37.637", "Si 7.691 1.920 33.626", "Si 1.976 5.769 34.953", "Si 1.999 -0.049 36.329", "Si 3.844 3.125 37.637", "Co 5.731 3.916 38.700", "Si 7.694 3.872 40.023", "Si 5.836 5.767 40.021", "Co 3.845 1.917 41.327", "Si 5.780 1.917 42.570", "Si 3.847 3.853 42.585", "Co 1.929 7.692 43.880", "Co 5.731 -0.080 38.699", "Si 7.694 -0.037 40.023", "Si 5.764 1.918 39.978", "Co 3.846 5.767 41.234", "Si 5.756 5.767 42.578", "Si 3.847 7.680 42.585", "Co 1.929 3.842 43.880", "Co 1.955 3.913 38.699", "Si 3.844 3.801 40.038", "Si 1.857 5.767 40.019", "Co 7.695 1.918 41.272", "Si 1.910 1.917 42.570", "Si 7.697 3.834 42.598", "Co 5.765 7.692 43.879", "Co 1.955 -0.077 38.699", "Si 3.843 0.034 40.038", "Si 1.926 1.918 39.979", "Co 7.696 5.767 41.345", "Si 1.936 5.767 42.578", "Si 7.697 7.701 42.598", "Co 5.765 3.842 43.879", "Si 3.847 0.002 45.187", "Si 1.922 1.917 45.193", "Co 7.697 5.767 46.481", "Si 3.847 3.833 45.187", "Si 1.922 5.767 45.192", "Co 7.697 1.918 46.498", "Si 7.697 0.000 45.183", "Si 5.773 1.917 45.193", "Co 3.848 5.767 46.478", "Si 7.697 3.835 45.183", "Si 5.774 5.767 45.192", "Co 3.848 1.918 46.497", "Si 1.923 5.767 47.788", "Si 7.698 7.685 47.795", "Co 5.773 3.845 49.099", "Si 7.698 3.843 50.394", "Si 5.775 5.768 50.393", "Co 3.849 1.918 51.686", "Si 5.774 1.919 52.980", "Si 3.850 3.843 52.980", "Si 1.925 1.918 47.793", "Si 7.698 3.850 47.795", "Co 5.773 7.690 49.099", "Si 7.698 7.693 50.394", "Si 5.774 1.918 50.391", "Co 3.849 5.768 51.686", "Si 5.774 5.768 52.980", "Si 3.850 7.693 52.980", "Si 5.772 5.767 47.788", "Si 3.848 7.686 47.793", "Co 1.924 3.845 49.098", "Si 3.849 3.841 50.396", "Si 1.923 5.768 50.393", "Co 0.000 1.918 51.686", "Si 1.924 1.919 52.980", "Si 0.000 3.843 52.980", "Si 5.771 1.918 47.793", "Si 3.848 3.848 47.793", "Co 1.924 7.690 49.098", "Si 3.848 7.694 50.396", "Si 1.924 1.918 50.391", "Co 0.000 5.768 51.686", "Si 1.924 5.768 52.980", "Si 0.000 7.693 52.980", "O 7.691 1.918 37.354"]}, "notes_on_the_results": {"warnings": ["At the interface r²SCAN puts O 0.11 eV lower in place of Co, so the main values aren't those of its lowest site.", "In r²SCAN the segregation energy from CoSi₂ changes by +0.19 eV at the lower density, so the main value isn't a lone dopant's."]}, "run_times": ["r²SCAN relaxation in our DFT code, 49 runs (172 to 345 atoms): 128 to 669 s each on 16 vCPUs (AMD EPYC, Intel Xeon).", "search of the dopant's sites with the learned potential PET-MAD (172 atoms): 595 s on 16 vCPUs (Intel Xeon).", "r²SCAN single point in our DFT code, 28 runs (2 to 344 atoms): 3 to 750 s each on 16 vCPUs (AMD EPYC, Intel Xeon).", "run in our DFT code that needed a larger machine, 2 runs (172 atoms): 458 to 465 s each on 32 vCPUs (AMD EPYC).", "HSE06 single point in our DFT code, 5 runs (172 to 173 atoms): 422 to 737 s each on 60 vCPUs (Intel Xeon).", "HSE06 single point in our DFT code, 5 runs (172 to 173 atoms): 307 to 422 s each on 32 vCPUs (AMD EPYC).", "HSE06 single point in our DFT code (2 atoms): 7 s on 16 vCPUs (AMD EPYC).", "HSE06 single point in our DFT code (3 atoms): 41 s on 16 vCPUs (AMD EPYC).", "r²SCAN single point in our DFT code, 3 runs (345 atoms): 251 to 368 s each on 32 vCPUs (AMD EPYC).", "r²SCAN band edges of a bulk crystal in our DFT code, 2 runs (2 atoms): 5 s each on 16 vCPUs (AMD EPYC).", "HSE06 band edges of a bulk crystal in our DFT code (2 atoms): 7 s on 16 vCPUs (AMD EPYC)."]}